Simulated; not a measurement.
{"material": "amorphous Sn₃₄Ga₃₃Zn₃₃ oxide", "nominal_atomic_percent": {"Ga": 13.17, "O": 60.08, "Sn": 13.57, "Zn": 13.17}, "how_its_cells_were_made": "The learned potential PET-MAD-S 1.6 cooled 6 melts of about 101 atoms (starting temperature 3300 to 3600 K) at 73 to 79 K/ps, with its pressure corrected to DFT's, to 45% of their starting temperature, and then to 300 K in a few ps. VASP, in r²SCAN+rVV10 without spin, then relaxed each glass's atoms and volume at 0 K. Springs kept the hot anions from pairing. So fast a quench leaves more disorder than a real glass has, and the composition may really crystallise or unmix.", "cell": "Number 5 of 6. One cell's values scatter about the glass's.", "atoms_in_the_cell": {"Ga": 12, "O": 59, "Sn": 14, "Zn": 13}, "structure": {"method": "A learned potential's quench, last relaxed in r²SCAN+rVV10 by our DFT code.", "cubic_cell_side_angstrom": 10.568, "positions_angstrom": {"Ga": [[6.11, 3.83, 2.01], [2.22, 6.86, 7.22], [3.88, 9.02, 7.78], [3.11, 1.77, 1.42], [10.28, 3.93, 8.28], [2.83, 4.55, 1.83], [1.91, 4.95, 9.89], [6.0, 10.12, 6.14], [9.31, 7.14, 2.61], [8.75, 1.59, 2.05], [7.89, 8.54, 8.02], [1.74, 5.11, 4.87]], "O": [[1.28, 3.29, 5.25], [2.67, 8.22, 4.22], [4.22, 1.95, 10.5], [7.25, 9.26, 5.09], [1.71, 0.95, 0.17], [2.48, 8.53, 0.93], [3.78, 2.34, 7.67], [1.17, 5.26, 0.98], [7.7, 6.86, 7.09], [8.86, 5.56, 1.79], [8.44, 5.5, 4.57], [9.82, 2.61, 3.31], [1.24, 6.32, 8.85], [3.74, 0.17, 2.06], [3.16, 5.88, 5.88], [7.23, 3.96, 6.55], [8.26, 7.97, 9.76], [5.71, 6.67, 5.37], [4.89, 8.52, 3.14], [9.65, 7.93, 4.27], [4.37, 3.07, 2.37], [3.89, 7.2, 8.19], [6.08, 8.93, 7.65], [6.68, 3.19, 3.74], [9.24, 5.18, 9.32], [9.65, 0.26, 0.9], [10.34, 7.89, 1.17], [9.84, 4.65, 6.69], [0.23, 10.12, 5.6], [3.94, 10.02, 9.35], [4.18, 9.76, 6.06], [5.7, 5.57, 3.04], [5.44, 0.4, 4.16], [6.45, 4.9, 0.54], [0.28, 5.18, 3.7], [5.65, 5.13, 8.27], [4.79, 3.7, 5.56], [1.57, 0.86, 7.76], [7.31, 0.18, 9.69], [6.41, 1.28, 6.79], [1.33, 3.45, 9.03], [7.16, 2.35, 1.33], [6.84, 2.8, 9.02], [9.9, 7.88, 7.6], [6.13, 10.05, 1.24], [1.25, 10.41, 3.02], [3.03, 1.4, 4.57], [8.81, 10.17, 7.47], [3.54, 4.77, 0.13], [7.73, 8.1, 2.17], [8.26, 0.26, 3.25], [5.27, 7.45, 0.35], [1.82, 2.94, 2.11], [0.85, 6.63, 5.82], [9.58, 2.99, 0.68], [2.94, 5.47, 3.37], [9.63, 2.18, 8.48], [0.37, 9.25, 9.58], [2.05, 8.71, 7.25]], "Sn": [[5.56, 3.24, 7.45], [2.97, 1.22, 9.13], [6.59, 4.91, 4.86], [10.37, 4.25, 2.02], [9.41, 6.6, 5.97], [6.69, 9.57, 3.16], [4.34, 9.13, 0.76], [4.88, 2.29, 4.19], [0.87, 9.69, 1.1], [0.36, 9.76, 7.58], [10.17, 7.29, 9.69], [3.44, 10.03, 3.97], [4.17, 6.81, 4.14], [7.89, 1.25, 8.19]], "Zn": [[4.94, 5.85, 9.92], [6.06, 1.26, 0.12], [9.77, 3.83, 4.91], [7.69, 5.17, 8.08], [10.53, 1.67, 10.17], [8.06, 9.49, 0.42], [5.56, 6.88, 7.24], [0.9, 8.47, 4.75], [6.64, 6.62, 1.51], [7.97, 3.88, 10.48], [1.1, 1.76, 3.68], [9.08, 9.98, 4.82], [2.27, 2.13, 6.38]]}}, "density": {"method": "The volume that VASP's r²SCAN+rVV10 gave after the learned potential's quench.", "known_error": "It was 4% from the measured density (root mean square) in 45 oxide glasses and dense films.", "g_per_cm3": 6.04}, "thermal_conductivity": {"method": "Calculated by the harmonic theory of Allen and Feldman, in r²SCAN+rVV10 without spin, by our plane-wave PAW DFT code. That relaxed the cell's atoms again at its volume, to 0.003 eV/Å, and found its force constants by perturbation theory, at 500 eV and Γ. They were interpolated to 4×4×4 wavevectors, with the long-ranged forces of the Born charges. A mode's diffusivity sums its couplings to the others by the heat flux, and we gave that sum's delta function a Gaussian's standard deviation of 1.1 meV, which is four spacings of the lower half of the modes. The modes have Bose–Einstein statistics, and the structure is frozen at every temperature. Anharmonicity, the long free paths of sound waves, any electrons' heat and a film's interfaces are left out.", "known_error": "It usually reads low, and it failed its check on films. For about 55 bulk oxide glasses at room temperature, it gave a median 0.8 of the measured value, and 0.65 to 1.1 for eight in ten. About a quarter of those were measured as diffusivities, which we multiplied by our own heat capacities. For 19 oxide and nitride films the median was 0.8 too, but that range was 0.5 to 1.6, and it predicted the changes between one laboratory's films no better than assuming none. In–Zn and In–Ga–Zn oxides read 0.45 to 0.75, and no oxide of Hf or Zr could be checked. Other temperatures are nearly unchecked, and the cold values can be much lower still, as Si₃N₄'s was at 100 K.", "cautions": ["Some of these results are doubtful; see the notes after them."], "at_300_k_w_per_m_k": 0.833, "along_x_y_and_z_at_300_k_w_per_m_k": [0.884, 0.801, 0.816], "by_temperature_w_per_m_k": {"100 K": 0.455, "150 K": 0.605, "200 K": 0.71, "250 K": 0.783, "300 K": 0.833, "400 K": 0.896, "500 K": 0.93, "600 K": 0.95}, "notes_on_the_results": {"cautions": ["In this cell, some interpolated modes away from Γ are imaginary, and are left out."]}}, "dielectric_response": {"method": "Perturbation theory in r²SCAN+rVV10 by our DFT code, on a shifted 2×2×2 mesh, with the ions' part from the harmonic modes at Γ. One soft mode can dominate that part in a cell.", "known_error": "These weren't themselves checked against measurements. In 356 oxide cells both constants were a median 2% above those of a method in VASP, whose static constant erred by about 25% against measured oxides. That one was 1.6 to 1.8 times too high for five of nine films with much La or Zr, and only 0.4 to 0.6 of the four highest measured constants, those of Nb₂O₅, SrTa₂O₆, LaLuO₃ and a bismuth borate.", "electronic_dielectric_constant": 4.12, "static_dielectric_constant": 14.7, "mean_born_charges_e": {"Ga": 2.99, "O": -2.05, "Sn": 3.99, "Zn": 2.22}}, "run_times": ["r²SCAN+rVV10 relaxation, perturbation theory with a field and Allen–Feldman sums in our DFT code (98 atoms): 604 s on 16 vCPUs (AMD EPYC)."]}